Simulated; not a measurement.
{"step": "CH3CH2OH* → CH3CHOH* + H*", "covered_by": "F*, 12 in the cell, or 10.7 a nm²", "face": "Mo(110)", "about": "Part of a network of reactions for the thermal atomic layer deposition of Mo on itself. The slab was cut from the crystal at rev-vdW-DF2's lattice (a = 3.149 Å), and is 6.7 Å thick, with its lowest 50% of atoms held. In rev-vdW-DF2's tests of this slab with Cl, CO and an adatom, a finer k-mesh than the energies' moved an energy of adsorption by up to 0.03 eV (1.5%), a wider cell (where the site was the same) by 0.02 eV (0.8%), and more held layers by 0.02 eV (0.9%), where the percentages are of those energies' mean size. ", "method": "Plane-wave PAW DFT in our DFT code. rev-vdW-DF2 made the structures and vibrations, from starts that learned potentials proposed, and r²SCAN+rVV10, optB88-vdW and RPBE are single points on those structures. optB88-vdW is close kin to rev-vdW-DF2, so their agreement shows little. RPBE has no dispersion, so it binds large fragments too weakly, to the slab and to each other. A star marks what is adsorbed. Energies are electronic, with no zero-point energy unless they say so. PET-MAD ran with D3 dispersion. The slab is Mo64, with its lowest 32 atoms held, in a cell of 1.12 nm² by 25 Å, with a dipole correction. Its k-mesh is 2×2 shifted for structures and 3×3 for energies, which are extrapolated from a Gaussian smearing of 0.2 eV. Each energy had a search for lower electronic states. rev-vdW-DF2's also tested for a magnet, and the other methods have spin only where it found one. In a bond or a structure the slab's atoms are marked (s) and the layer's (l), and z is from the slab's highest atom under the layer alone. Atoms count as bonded within 1.22 times the sum of their covalent radii plus 0.1 Å, and hollows of different stacking aren't told apart. Wavenumbers are with the slab held still, so by the reduced mass the stretch of a bond to one of its atoms is too low, by up to about half where that atom is much the lighter. The layer is held still too, so the stretch of a heavy atom's bond to one of its light atoms can be several times too low. The layer's copies are spectators, and whatever the equation names is added to them. Every structure has that same count, which stay whole on the slab but are arranged anew, and its energy is taken against the layer alone, as its own search arranged it, which needn't be the lowest way. What is added can squeeze the spectators into the rest of a small cell, which can cost more than on a wide face at this coverage. Only a metal atom that is added, bare or in a complex, may bond to spectators, and not if one of its ligands is their like. Any other bond to one counts as another species, and so as another step. Whether such a layer would form, or last at a process's temperature, isn't tested here. Each reactant and product is at its lowest found, in a cell of its own with the whole layer.", "the_layer_alone_in_rev-vdW-DF2": {"copies_by_their_bonds": {"F to 3 Mo": 8, "F to 2 Mo": 4}}, "search": "The learned potential PET-MAD began 18 scans and 40 guesses with the bonds half made, tried tops in 112 further arrangements of the spectators, and refined the lowest. DFT tried 3 of its lowest paths, and a lower one may exist. Moves between sites, of the spectators too, are taken to be faster than the step.", "known_errors": ["Against 15 barriers of small molecules on Ru, Rh, Ir and NiAl, derived from measurements (three are those of functionals that match molecular beams, one of them RPBE), the mean absolute error was 0.41 eV (46% of the mean size) in rev-vdW-DF2, 0.50 (55%) in r²SCAN+rVV10, 0.35 (39%) in optB88-vdW and 0.16 (18%) in RPBE. On average rev-vdW-DF2 put the 7 from the gas 0.56 eV (77%) too low, the 5 splittings on the surface 0.29 eV (31%) too low and the 3 recombinations 0.28 eV (22%) too high. In rev-vdW-DF2, 29 differences between them of over 0.2 eV (0.87 on average) were 58% off, and 86% had the right sign. So rev-vdW-DF2 missed our pass mark (0.2 eV and 25%, with differences under 50% off and 85% right in sign). RPBE met it. Trends between faces are barely tested. No measured case had a halogen, a precursor or a large ligand, or was on Mo or a silicide.", "That check is of clean faces. Among spectators only two values were checked, water's binding among O on Ru and CO's barrier to burning among O on Rh (with 0.44 of a layer, against the measured 0.5), and the mean absolute error was 0.18 eV (20% of the mean size) in rev-vdW-DF2, 0.33 (37%) in r²SCAN+rVV10, 0.18 (21%) in optB88-vdW and 0.27 (30%) in RPBE. These are too few for a pass.", "A lower arrangement may exist. A fragment that is no step's reactant has seldom had such a start.", "It found one for 1 of the 2 that had none.", "In 14 random cases with no spin in the narrower cells, VASP's r²SCAN+rVV10 gave the saddles' heights over their two ends within 0.008 eV of this program's on average (1.0% of their mean size), and 0.04 eV at worst."], "outcome": "The top is a saddle that was converged on DFT's forces, with a negative curvature along its mode. DFT relaxations from its two sides gave the structures before and after it. Those could stop at 0.05 eV/Å, so either may be a shelf and no true minimum.", "top_above_the_reactants_eV": {"covered": {"rev-vdW-DF2": 1.25, "r²SCAN+rVV10": 1.15, "optB88-vdW": 1.35, "RPBE": 1.58, "range": "0.43 eV, 32% of their mean size (0.20 eV without RPBE)"}, "clean": {"rev-vdW-DF2": 0.66, "r²SCAN+rVV10": 0.69, "optB88-vdW": 0.74, "RPBE": 0.78}}, "top_above_the_free_molecule_eV": {"covered": {"rev-vdW-DF2": -0.02, "r²SCAN+rVV10": -0.15, "optB88-vdW": -0.01, "signs": "differ, but only by RPBE's"}, "clean": {"rev-vdW-DF2": -0.27, "r²SCAN+rVV10": -0.38, "optB88-vdW": -0.22, "RPBE": 0.65}}, "top_above_the_products_eV": {"covered": {"rev-vdW-DF2": 1.01, "r²SCAN+rVV10": 1.09, "optB88-vdW": 1.0, "RPBE": 1.08, "range": "0.09 eV, 9% of their mean size (0.09 eV without RPBE)"}, "clean": {"rev-vdW-DF2": 1.12, "r²SCAN+rVV10": 1.24, "optB88-vdW": 1.12, "RPBE": 1.01}}, "reaction_energy_eV": {"covered": {"rev-vdW-DF2": 0.24, "r²SCAN+rVV10": 0.06, "optB88-vdW": 0.36, "RPBE": 0.51, "range": "0.45 eV, 154% of their mean size (0.30 eV without RPBE)", "signs": "agree"}, "clean": {"rev-vdW-DF2": -0.47, "r²SCAN+rVV10": -0.54, "optB88-vdW": -0.39, "RPBE": -0.23}}, "rise_of_the_top_from_the_clean_face_eV": {"rev-vdW-DF2": 0.25, "r²SCAN+rVV10": 0.23, "optB88-vdW": 0.21, "signs": "agree"}, "rates": {"about": "By transition-state theory, at kT/h over the highest in free energy of the top and the two sides, with no tunnelling, diffusion or count of equivalent paths. Where two fragments meet, a constant is per site, and is to be multiplied by both coverages. The adsorbate's atoms vibrate harmonically on a rigid slab, with imaginary modes and those under 50 cm⁻¹ raised to that, which understates the entropy of what is loosely bound. They leave out the layer's own vibrations and the entropy of its arrangements.", "°C": [200, 300, 400], "forward": {"rev-vdW-DF2_zero_point_change_to_the_top_eV": -0.2, "rev-vdW-DF2_prefactor_over_the_top_at_300_°C_per_s": "2.3e+12", "log10_rate_constant_per_s": {"rev-vdW-DF2": [1.1, 3.1, 4.6], "r²SCAN+rVV10": [2.1, 3.9, 5.3], "optB88-vdW": [-0.1, 2.2, 3.8], "RPBE": [-2.5, 0.2, 2.1], "range": [4.6, 3.7, 3.2], "range_without_RPBE": [2.2, 1.7, 1.5]}}, "backward": {"rev-vdW-DF2_zero_point_change_to_the_top_eV": -0.03, "rev-vdW-DF2_prefactor_over_the_top_at_300_°C_per_s": "1.6e+13", "log10_rate_constant_per_s": {"rev-vdW-DF2": [2.7, 4.6, 5.9], "r²SCAN+rVV10": [1.8, 3.9, 5.3], "optB88-vdW": [2.8, 4.7, 6.0], "RPBE": [2.0, 4.0, 5.4], "range": [1.0, 0.8, 0.7], "range_without_RPBE": [1.0, 0.8, 0.7]}}, "from_the_gas": {"about": "Of an ideal gas that is trapped at every collision, and then either leaves or takes this step, on 15 sites a nm². It assumes a free way to where the path begins, which may be a ready hole in the layer, so the real chance may be orders of magnitude lower.", "collisions_per_site_and_s_at_10_Pa": [12000.0, 11000.0, 10000.0], "log10_chance_per_collision_if_the_way_in_is_free": {"rev-vdW-DF2": [-3.7, -3.8, -3.8], "r²SCAN+rVV10": [-2.3, -2.6, -2.8], "optB88-vdW": [-3.7, -3.8, -3.8], "RPBE": [-15.8, -13.8, -12.4], "range": [13.5, 11.2, 9.6], "range_without_RPBE": [1.4, 1.2, 1.0]}}}, "in_rev-vdW-DF2": {"apart": {"CH3CH2OH*": "O to 2 Mo", "CH3CHOH*": "C to 2 Mo; H to 1 Mo; O to 1 Mo", "H*": "H to 3 Mo"}, "along_the_path": {"before": {"eV_against_the_top_on_the_structures_mesh": -0.76, "parting_C5–H7_Å": 1.12, "bonded": "O to 1 Mo"}, "top": {"eV_against_the_top_on_the_structures_mesh": 0.0, "parting_C5–H7_Å": 1.59, "bonded": "C to 1 Mo; H to 2 Mo; O to 1 Mo"}, "after": {"eV_against_the_top_on_the_structures_mesh": -0.54, "parting_C5–H7_Å": 2.41, "bonded": "C to 1 Mo; H to 3 Mo; O to 1 Mo"}}, "at_the_top": {"bonds_to_the_slab_Å": {"C5–Mo(s)": [2.41], "H7–Mo(s)": [1.78, 2.08], "O8–Mo(s)": [2.25]}, "own_bonds_Å": {"C1–H2": 1.1, "C1–H3": 1.1, "C1–H4": 1.1, "C1–C5": 1.51, "C5–H6": 1.1, "C5–O8": 1.46, "O8–H9": 0.98}, "bader_charge_e": -0.26, "bader_charges_e": {"C1": 0.03, "H2": 0.04, "H3": 0.04, "H4": 0.01, "C5": 0.2, "H6": 0.09, "H7": -0.17, "O8": -1.07, "H9": 0.58}, "work_function_eV": {"the_layer_alone": 5.59, "with_it": 4.83}, "wavenumbers_cm-1": "889i 108 138 150 235 263 277 377 474 509 563 817 931 998 1024 1100 1194 1304 1362 1427 1443 1775 2925 2994 3017 3034 3459", "to_the_nearest_spectators_Å": ["H6–F(l) 2.07", "H6–F(l) 2.37", "O8–F(l) 2.56"], "structure_Å": "C1 0.00 0.00 3.39; H2 1.05 0.31 3.26; H3 -0.03 -1.10 3.47; H4 -0.39 0.42 4.33; C5 -0.87 0.44 2.23; H6 -1.90 0.10 2.38; H7 0.17 -0.27 1.25; O8 -0.85 1.89 2.09; H9 -1.28 2.36 2.84; Mo(s) -0.92 -0.03 -0.14; Mo(s) 1.74 -0.04 -0.09; Mo(s) -1.76 2.60 0.16; F(l) -3.28 -1.27 1.66; F(l) -3.51 1.55 1.39; F(l) -2.27 3.98 1.68"}}, "doubts": ["The barrier to getting through the layer from the gas has no estimate here, and may be what limits this step."], "run_times": ["a search for a fragment's layers with the learned potential PET-MAD (90 atoms): 5,253 s on 16 vCPUs (AMD EPYC).", "anneals by molecular dynamics, and relaxations with a learned potential, and not DFT (76 atoms): 202 s on one shared H100.", "relaxations with a learned potential, and not DFT (76 atoms): 2 s on one shared H100.", "rev-vdW-DF2 relaxation of a slab in our DFT code, 5 runs (76 atoms): 44 to 78 s each on 16 vCPUs (AMD EPYC, Intel Xeon).", "rev-vdW-DF2 single point on a slab in our DFT code, with a search for lower electronic states, 4 runs (76 to 85 atoms): 30 to 591 s each on 16 vCPUs (AMD EPYC, Intel Xeon).", "a search for a fragment's poses with the learned potential PET-MAD (73 atoms): 307 s on 16 vCPUs (AMD EPYC).", "a search for a step's saddles with the learned potential PET-MAD, 2 runs (73 to 85 atoms): 495 to 3,787 s each on 16 vCPUs (AMD EPYC, Intel Xeon).", "a search for a fragment's poses among spectators with the learned potential PET-MAD (85 atoms): 316 s on 16 vCPUs (AMD EPYC).", "rev-vdW-DF2 search for a saddle and its ends in our DFT code, with the learned potential PET-MAD choosing the steps (85 atoms): 2,017 s on 16 vCPUs (AMD EPYC).", "r²SCAN+rVV10 single point on a slab in our DFT code, with a search for lower electronic states, 2 runs (76 to 85 atoms): 131 to 386 s each on 16 vCPUs (AMD EPYC, Intel Xeon).", "optB88-vdW single point on a slab in our DFT code, with a search for lower electronic states, 2 runs (76 to 85 atoms): 52 to 123 s each on 16 vCPUs (AMD EPYC).", "RPBE single point on a slab in our DFT code, with a search for lower electronic states, 2 runs (76 to 85 atoms): 64 to 76 s each on 16 vCPUs (AMD EPYC, Intel Xeon).", "rev-vdW-DF2 force constants of an adsorbate by finite differences in our DFT code, 2 runs (85 atoms): 453 to 1,533 s each on 16 vCPUs (AMD EPYC, Intel Xeon)."]}